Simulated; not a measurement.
{"formula": "RbGe2SbCl8", "space_group": "P-1", "property": "relaxed structure and formation energy", "method": {"name": "r²SCAN+rVV10", "program": "dft", "known_error": "On layered crystals in our tests, it missed measured formation enthalpies by 0.08 eV per atom and volumes by 1.9% on average. Its competing phases and elements may have used any of our builds. Put on one zero, their energies agreed within 0.13 meV per atom in nine of ten, but about one magnetic run in fifty ended in another state."}, "notes": ["DFT took every step of the relaxation. No distortion of lower symmetry was looked for, except any that an order of spins or orbitals brings, so the crystal may be unstable against one.", "The values with spin–orbit coupling rest on a further run, with no atom moved. All the others leave it out.", "The hull is built from a list of measured and predicted phases of these elements, in the same method. Most of those were relaxed by a learned potential and then loosely by DFT, which in a few left the potential's cell as it was.", "A label such as Cl1 counts that element's sites, in the structure's order.", "Our list of phases has no other structure of this formula, so none was compared.", "The gap of a halide in r²SCAN+rVV10 is typically 25 to 35% too narrow, by our tests."], "caution": "Some of these results are doubtful; see the notes after them.", "values": {"formation_energy_eV_per_atom": -1.188, "energy_above_hull_meV_per_atom": 71, "cohesive_energy_eV_per_atom": 3.04, "band_gap_eV": 2.35, "gap_is_direct": false, "least_direct_gap_eV": 2.46, "density_g_per_cm3": 3.09, "volume_Å3_per_atom": 28.46, "magnetic_order": "none", "formation_energy_with_spin_orbit_eV_per_atom": -1.184, "band_gap_with_spin_orbit_eV": 2.29, "least_direct_gap_with_spin_orbit_eV": 2.41, "dimensions_of_bonding": 2, "is_polar": false, "nearest_neighbours_Å": {"Ge–Cl": 2.25, "Sb–Cl": 2.6, "Rb–Cl": 3.25}, "neighbours": {"Rb": "10 Cl at 3.25 to 3.81 Å [2 more Cl at 4.55 Å]", "Ge": "4 Cl (3 at 2.25 to 2.53 and 1 at 3.00 Å) [GeCl₄, all to one side, with angles of 79 to 168°; 2 more Cl at 3.47 to 3.54 Å]", "Sb": "6 Cl (2 at 2.60, 2 at 2.69 and 2 at 2.70 Å) [SbCl₆ octahedron, angles 85 to 95°]", "Cl1": "1 Sb at 2.60 Å, 1 Ge at 3.00 Å and 1 Rb at 3.25 Å", "Cl2": "1 Ge at 2.47 Å, 1 Sb at 2.70 Å (Ge–Cl–Sb 143°) and 1 Rb at 3.57 Å", "Cl3": "1 Ge at 2.53 Å, 1 Sb at 2.69 Å (Ge–Cl–Sb 103°) and 2 Rb at 3.32 and 3.81 Å", "Cl4": "1 Ge at 2.25 Å and 1 Rb at 3.35 Å"}, "lowest_mixture_of_other_formulas": [{"formula": "RbGeCl3", "space_group": "P2_1/m", "share_of_atoms": 0.417, "formation_energy_eV_per_atom": -1.565, "structure_is_from": "the Materials Project"}, {"formula": "SbCl3", "space_group": "Pnma", "share_of_atoms": 0.333, "formation_energy_eV_per_atom": -1.099, "structure_is_from": "the Materials Project"}, {"formula": "GeCl4", "space_group": "P2_1/c", "share_of_atoms": 0.208, "formation_energy_eV_per_atom": -1.155, "structure_is_from": "the Materials Project"}, {"formula": "Ge", "share_of_atoms": 0.042}], "energy_above_that_mixture_meV_per_atom": 71}, "structure": {"cell": {"a": 5.961, "b": 7.209, "c": 8.272, "alpha": 88.54, "beta": 104.16, "gamma": 97.74}, "sites": [["Rb", "1a", 0, 0, 0], ["Ge", "2i", 0.4614, 0.617, 0.2614], ["Sb", "1b", 0, 0, 0.5], ["Cl", "2i", 0.223, 0.2444, 0.3398], ["Cl", "2i", 0.1349, 0.7136, 0.3599], ["Cl", "2i", 0.3764, 0.0436, 0.7601], ["Cl", "2i", 0.2661, 0.6205, -0.0085]], "relaxed_in": "r²SCAN+rVV10", "before_relaxation": {"source": "a calculated one from the Alexandria database", "space_group": "P-1", "cell": {"a": 6.459, "b": 7.062, "c": 9.336, "alpha": 91.83, "beta": 92.29, "gamma": 96.38}, "sites": [["Rb", "1a", 0, 0, 0], ["Ge", "2i", 0.4465, 0.5645, 0.2885], ["Sb", "1b", 0, 0, 0.5], ["Cl", "2i", 0.2057, 0.2002, 0.3065], ["Cl", "2i", 0.2296, 0.7014, 0.462], ["Cl", "2i", 0.2752, 0.1311, 0.7143], ["Cl", "2i", 0.2777, 0.6377, 0.0819]]}}, "notes_on_the_results": {"notes": ["The crystal's relaxation moved far from the starting structure.", "Through its 4 Cl, Ge shares corners with 3 Sb. Through its 6 Cl, Sb shares corners with 6 Ge. That count leaves out Rb.", "The strongest bonds, judged by their lengths, form layers, and the shortest contact between those is Ge–Cl at 3.00 Å.", "Started from a learned potential's guess instead, DFT relaxes the crystal into another form, which isn't clearly lower.", "The formation energy is relative to bcc Rb, diamond Ge, rhombohedral Sb and Cl₂ molecules.", "No moments survive from a start with parallel spins.", "The band gap is indirect, from the zone-boundary point k = (0.5, 0, 0) to the zone-boundary point k = (0.5, 0, −0.5). The least direct gap lies at the zone-boundary point k = (0.5, 0, −0.5). Here k is in the reciprocal axes of the conventional cell."]}, "run_times": {"relaxation_and_ground_state": ["The learned potential PET-MAD, first guess at the structure, which DFT may not use (12 atoms): 11 s on 4 vCPUs (AMD EPYC).", "r²SCAN+rVV10 single point, 2 runs (12 atoms, 24 k-points, spin-polarised): 5 s each on 16 vCPUs (AMD EPYC).", "r²SCAN+rVV10 single point (12 atoms, 24 k-points): 12 s on 4 vCPUs (Intel Xeon).", "r²SCAN+rVV10 relaxation, 7 runs (12 atoms): from 7 s (120 k-points, 2 steps) to 25 s (18 k-points, 12 steps) on 16 vCPUs, summing to 1.7 min.", "r²SCAN+rVV10 single point with band energies, 3 runs (12 atoms, 32 k-points): from 6 s (bands at 15 k-points) to 16 s (bands at 130 k-points) on 16 vCPUs (Intel Xeon), summing to 31 s.", "r²SCAN+rVV10+SOC single point with band energies (12 atoms, 24 k-points, bands at 14 k-points): 18 s on 16 vCPUs (Intel Xeon).", "Together these used 44 vCPU-minutes."]}}